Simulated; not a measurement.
{"film": "amorphous Ga₂O₃", "defect": "an oxygen vacancy", "method": "Plane-wave PAW DFT in VASP 6.6.1, with the potentials In_d, Ga_d_GW, Zn, O and H, at 450 eV, in a periodic amorphous cell of about 72 metal atoms, made self-consistent at the one k-point (¼, ¼, ¼). Each run begins with a rough one in PBEsol, which in a charged cell gives a BRMIX warning, as it starts from neutral atoms. Every run is a single point at a structure that r²SCAN relaxed in our DFT code, in a cell that a learned potential had quenched. A defect's structure is a minimum from a search about one site. It needn't be the lowest there, nor its charge the stable one. The cell has one defect for about 100 O, and a uniform background cancels any charge. Its O are matched to the perfect film's by the least movement, which also names any vacant site, and a distance from the defect is from the nearest of that site and its H. r²SCAN and LAK are meta-GGAs, and HSE06 is a screened hybrid. A hyperfine coupling, as ESR or ENDOR sees it, is between the cell's one unpaired electron and a nucleus, with the atoms at rest, scalar relativity and no spin–orbit coupling. It has an isotropic (Fermi contact) part and a dipolar one, and its principal values include both. The core's polarisation is included for O, and left out for the metals. The nuclear g-factors are 5.586 for ¹H, −0.758 for ¹⁷O, 1.231 for ¹¹⁵In, 1.344 for ⁶⁹Ga and 0.350 for ⁶⁷Zn, from PySCF's table. An atom's spin is that within its own sphere, so the atoms' spins add up to less than one, and H's small sphere holds only about 37% of a neutral H atom's. The spread is the share of the atoms over which the spin lies, by the participation ratio of their spins' sizes. The pattern's standard deviation is that in field of all the ESR lines together, resolved splittings included, from the couplings of all the cell's In, Ga and H, taken as those isotopes, over all directions, at a g of 2 and in a much greater field. It isn't one line's width, and where one nucleus gives most of it, ESR may see separate lines. In, Ga and Zn count as bonded to O within 2.65, 2.35 and 2.5 Å, and to H within 2.45, 2.2 and 2.25, and H to O within 1.3.", "film's_making": "The film is modelled by 8 cubic, periodic and stoichiometric cells of 180 atoms, with no surface and no hydrogen of their own. A learned potential cooled each from a melt, at 10 K/ps from 1,900 to 700 K, at no pressure. r²SCAN relaxed the cells to zero pressure, though a cube keeps a shear stress of about 1 GPa, and aged them: it put a vacancy (neutral, and +2) or a proton at each O, or a hydride beside each metal atom, relaxed, undid that and relaxed again, and kept any form that was over 0.04 eV lower with no O–O or metal–metal bond. A wider search can still find lower ones. A sputtered or ALD film isn't made so, and its structure may differ.", "known_errors": "Such a form is almost never the stable one, and many sites have none. Of about 2,100, 99% lay over the mean of the two neighbouring charges in HSE06, and a neutral H atom by 1.7 to 3.2 eV. In eight small radicals in r²SCAN, each element's largest principal values were on average within 3% of those of PySCF with all electrons. In another, whose spin lies in a p orbital of O, r²SCAN's isotropic part there was 50% too large, and HSE06's 4%. At a Zn with spin in its d shell, the core's term that is left out can exceed the isotropic coupling. In six defects' cells in r²SCAN, four k-points moved the largest isotropic coupling by at most 3%, though in three the gap closed, so a larger cell, which wasn't tried, might not hold the electron so. LAK's and HSE06's values are at r²SCAN's structure, and would differ at their own. No second code has repeated a film.", "lab_check": "Against the largest principal values at ten nuclei, of interstitial Zn in ZnSe, H in CaF₂, muonium in MgO and the radicals ZnH, GaO and InO, HSE06's median miss was 5%, with eight within 30%, which passes our bars of 15% and three quarters. r²SCAN's was 5%, and LAK's 6%. But the only Ga and In among them, in GaO and InO, were 46 and 68% too small in HSE06, 30 and 44% in r²SCAN, and 10 and 12% in LAK. We found no measured coupling of a vacancy, or in a film.", "series": "Hyperfine couplings: oxygen vacancies in amorphous Ga₂O₃", "cell": {"name": "cell 1, site 108", "atoms_with_no_defect": "Ga72 O108", "side_Å": 12.95, "film's_density_g/cm³": 5.26}, "charge": "+1", "metals_about_the_vacant_site_in_the_perfect_film": "Ga3", "atoms_within_4_Å_of_the_defect_or_described_below,_by_their_numbers_in_this_cell,_xyz_in_Å": "the vacant site: 0.00 0.00 0.00; Ga 55: 0.19 -0.79 1.57; Ga 56: -1.54 0.24 -1.03; O 98: -0.32 1.08 -2.13; O 148: 1.83 0.57 1.52; Ga 28: 1.45 1.35 -1.68; O 73: -2.58 0.91 0.39; O 161: -1.79 -1.60 -1.47; O 160: -1.78 -1.32 1.77; O 108: 1.05 2.67 -0.44; O 93: 0.89 -2.66 -1.08; Ga 33: 1.45 2.39 1.33; O 91: 2.07 -0.26 -2.31; O 89: 0.95 -2.54 1.66; O 149: -0.09 -0.13 3.32; Ga 1: -2.68 0.25 2.17; Ga 21: -0.90 -3.22 -1.17; O 106: -2.85 0.70 -2.43; Ga 62: 1.93 -3.34 0.27; Ga 34: 1.73 -2.16 -2.73; Ga 66: 3.46 0.36 2.46; Ga 20: -2.62 -2.96 1.87", "electrons": "one more than O²⁻, OH⁻, H⁻ and H₂ need", "spin's_spread": {"r²SCAN": 0.033, "LAK": 0.035, "HSE06": 0.03}, "atom_with_the_most_spin_in_its_sphere": {"r²SCAN": "Ga 55", "LAK": "Ga 55", "HSE06": "Ga 55"}, "nuclei,_which_are_any_H_and_the_atoms_with_the_most_spin_or_contact_density": [{"nucleus": "⁶⁹Ga of atom 55", "neighbours": "O at 1.89, 1.91, 2.05 and 2.13 Å; nearest metal Ga at 3.10 Å", "from_the_defect_Å": 1.77, "in_the_perfect_film": "O at 1.81, 1.86, 1.88, 2.03 and 2.25 Å; nearest metal Ga at 3.07 Å", "moved_from_there_Å": 0.05, "spin_in_s,_p_and_d": {"r²SCAN": "0.133 0.090 0.004", "LAK": "0.133 0.087 0.003", "HSE06": "0.137 0.091 0.006"}, "isotropic_coupling_MHz": {"r²SCAN": 2622, "LAK": 2650, "HSE06": 2663}, "principal_values_MHz": {"r²SCAN": [2564, 2567, 2735], "LAK": [2588, 2593, 2770], "HSE06": [2604, 2606, 2778]}}, {"nucleus": "¹⁷O of atom 160", "neighbours_(and_how_many_O_each_metal_has)": "Ga at 1.85 Å (4 O), Ga at 1.85 Å (4 O), Ga at 2.05 Å (4 O)", "from_the_defect_Å": 2.84, "in_the_perfect_film": "Ga at 1.84 Å (4 O), Ga at 1.86 Å (4 O), Ga at 2.03 Å (5 O)", "moved_from_there_Å": 0.01, "spin_in_s,_p_and_d": {"r²SCAN": "0.010 0.052 0.000", "LAK": "0.010 0.053 0.000", "HSE06": "0.010 0.049 0.000"}, "isotropic_coupling_MHz": {"r²SCAN": -90, "LAK": -91, "HSE06": -91}, "principal_values_MHz": {"r²SCAN": [-80, -80, -111], "LAK": [-81, -81, -111], "HSE06": [-81, -81, -111]}}, {"nucleus": "¹⁷O of atom 148", "neighbours_(and_how_many_O_each_metal_has)": "Ga at 1.87 Å (4 O), Ga at 1.90 Å (4 O), Ga at 2.13 Å (4 O)", "from_the_defect_Å": 2.45, "in_the_perfect_film": "Ga at 1.85 Å (4 O), Ga at 1.85 Å (4 O), Ga at 2.25 Å (5 O)", "moved_from_there_Å": 0.18, "spin_in_s,_p_and_d": {"r²SCAN": "0.012 0.048 0.000", "LAK": "0.012 0.054 0.000", "HSE06": "0.012 0.045 0.000"}, "isotropic_coupling_MHz": {"r²SCAN": -111, "LAK": -112, "HSE06": -110}, "principal_values_MHz": {"r²SCAN": [-102, -102, -130], "LAK": [-103, -103, -131], "HSE06": [-101, -101, -129]}}, {"nucleus": "⁶⁹Ga of atom 56", "neighbours": "O at 1.85, 1.88, 1.90 and 1.97 Å; nearest metal Ga at 2.71 Å", "from_the_defect_Å": 1.87, "in_the_perfect_film": "O at 1.89, 1.90, 1.90, 1.93 and 2.01 Å; nearest metal Ga at 2.72 Å", "moved_from_there_Å": 0.04, "spin_in_s,_p_and_d": {"r²SCAN": "0.018 0.024 0.009", "LAK": "0.016 0.021 0.010", "HSE06": "0.017 0.024 0.010"}, "isotropic_coupling_MHz": {"r²SCAN": 353, "LAK": 324, "HSE06": 315}, "principal_values_MHz": {"r²SCAN": [331, 334, 393], "LAK": [301, 304, 367], "HSE06": [294, 297, 355]}}, {"nucleus": "⁶⁹Ga of atom 66", "neighbours": "O at 1.81, 1.85, 1.89 and 1.90 Å; nearest metal Ga at 2.91 Å", "from_the_defect_Å": 4.27, "in_the_perfect_film": "O at 1.81, 1.84, 1.85 and 1.90 Å; nearest metal Ga at 2.90 Å", "moved_from_there_Å": 0.11, "spin_in_s,_p_and_d": {"r²SCAN": "0.006 0.007 0.001", "LAK": "0.006 0.007 0.001", "HSE06": "0.006 0.006 0.001"}, "isotropic_coupling_MHz": {"r²SCAN": 116, "LAK": 109, "HSE06": 103}, "principal_values_MHz": {"r²SCAN": [111, 112, 126], "LAK": [103, 104, 119], "HSE06": [98, 99, 112]}}, {"nucleus": "⁶⁹Ga of atom 20", "neighbours": "O at 1.85, 1.85, 1.89 and 1.91 Å; nearest metal Ga at 2.99 Å", "from_the_defect_Å": 4.38, "in_the_perfect_film": "O at 1.84, 1.85, 1.89 and 1.90 Å; nearest metal Ga at 3.00 Å", "moved_from_there_Å": 0.02, "spin_in_s,_p_and_d": {"r²SCAN": "0.004 0.004 0.001", "LAK": "0.004 0.004 0.001", "HSE06": "0.004 0.004 0.001"}, "isotropic_coupling_MHz": {"r²SCAN": 84.2, "LAK": 76.8, "HSE06": 77.0}, "principal_values_MHz": {"r²SCAN": [80.4, 80.9, 91.2], "LAK": [72.9, 73.4, 84.2], "HSE06": [73.3, 73.8, 83.9]}}], "ESR_pattern's_standard_deviation_mT": {"whole": {"r²SCAN": 105.9, "LAK": 106.9, "HSE06": 107.3}, "without_the_nucleus_that_adds_most": {"r²SCAN": 15.6, "LAK": 14.4, "HSE06": 13.9}}, "run_times": ["r²SCAN single point with spin, and hyperfine couplings, in VASP (179 atoms): 1,114 s on 16 vCPUs (Intel Xeon).", "LAK single point with spin, and hyperfine couplings, in VASP (179 atoms): 1,216 s on 16 vCPUs (Intel Xeon).", "HSE06 single point with spin, and hyperfine couplings, in VASP (179 atoms): 5,791 s on 32 vCPUs (AMD EPYC)."]}